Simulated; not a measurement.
{"formula": "ScPd6In", "space_group": "P4/mmm", "property": "plasma frequency and Fermi velocity", "method": {"name": "r²SCAN", "program": "The DFT code and BoltzTraP2 26.3.1", "known_error": "In our tests on 28 metals, its plasma frequencies missed the measured ones by 13% in the median and were mostly too high, most of all in the magnets Fe and FeSn, at 1.7 and 2.6 times the measured."}, "notes": ["BoltzTraP2 interpolated the bands from 400 irreducible k-points. The sums over the Fermi surface are at 300 K, without spin–orbit coupling. The plasma frequency is Drude's, unscreened. All electrons are taken to have one mean free path λ, which isn't calculated. Correlations that make electrons heavier are left out."], "structure": {"cell": {"a": 3.975, "c": 8.021}, "sites": [["Sc", "1a", 0, 0, 0], ["Pd", "1c", 0.5, 0.5, 0], ["Pd", "1d", 0.5, 0.5, 0.5], ["Pd", "4i", 0, 0.5, 0.2474], ["In", "1b", 0, 0, 0.5]], "relaxed_in": "r²SCAN", "starting_structure": "a calculated one from the Alexandria database"}, "values": {"plasma_frequency_eV": 4.16, "rms_fermi_velocity_1e5_m_per_s": 3.93, "resistivity_times_mean_free_path_1e-16_ohm_m2": 13.1, "lowest_plasma_frequency_eV": 3.57, "highest_plasma_frequency_eV": 4.42, "resistivity_times_mean_free_path_along_best_axis_1e-16_ohm_m2": 12.1, "resistivity_times_mean_free_path_along_worst_axis_1e-16_ohm_m2": 15.6}, "ground_state": {"method": "r²SCAN", "program": "dft", "energy_above_hull_meV_per_atom": 7, "magnetic_order": "none"}, "notes_on_the_results": {"notes": ["The plasma frequency is 4.42 eV in the ab plane and 3.57 along c, with a root mean square of 4.16. On their own k-mesh, these sums have 0.68 states per eV and atom at the Fermi level.", "The resistivity times λ is 12.1 × 10⁻¹⁶ Ω m² in the ab plane and 15.6 along c, with a harmonic mean of 13.1."]}, "run_times": {"this_property": ["r²SCAN single point with band energies, 2 runs (8 atoms, 384 k-points): 14 s (bands at 72 k-points) and 16 s (bands at 164 k-points) on 4 vCPUs (AMD EPYC).", "r²SCAN single point with band energies, 3 runs (8 atoms, 384 k-points): from 9 s (bands at 400 k-points) to 13 s (bands at 320 k-points) on 16 vCPUs (AMD EPYC), summing to 33 s.", "BoltzTraP2, band interpolation and Boltzmann transport, 3 runs (8 atoms, 7 bands): from 8 s (72 irreducible k-points) to 10 s (164 irreducible k-points) on 4 vCPUs, summing to 26 s.", "Together these used 13 vCPU-minutes."]}}